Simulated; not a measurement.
{"fragment": "BO", "formula": "BO", "face": "CsCl-type RuSi(110)", "about": "Part of a survey of atoms and small clusters of C, B, Si and P, some with N or O, which a precursor or co-reactant might leave in the thermal atomic layer deposition of RuSi on itself. The slab was cut from the crystal at rev-vdW-DF2's lattice (a = 2.931 Å), and is 6.3 Å thick, with its lowest 50% of atoms held and Ru and Si outermost. In rev-vdW-DF2 it had the lowest surface energy of 8 endings of 5 low-index faces that aren't polar, each in its smallest cell, at chemical potentials midway between those of the film's equilibria with its two neighbouring solids. In rev-vdW-DF2's tests of this slab with Cl, CO and an adatom, a finer k-mesh than the energies' moved an energy of adsorption by up to 0.03 eV (1.5%), a wider cell (where the site was the same) by 0.02 eV (1.1%), and more held layers by 0.04 eV (2.2%), where the percentages are of those energies' mean size. The film is taken to be this form of the crystal, though it may grow in another, or be amorphous.", "method": "Plane-wave PAW DFT. rev-vdW-DF2 made the structures and vibrations, from starts that learned potentials proposed, and r²SCAN+rVV10, optB88-vdW and RPBE are single points on those structures. optB88-vdW is close kin to rev-vdW-DF2, so their agreement shows little, and RPBE has no dispersion, so it binds large fragments too weakly. A star marks what is adsorbed. Each fragment is alone in its cell on a clean face, where a film that grows is crowded and rough. Energies are electronic, with no zero-point energy unless they say so. The slab is Ru32Si32, with its lowest 32 atoms held, in a cell of 0.97 nm² by 22.5 Å, with a dipole correction. Its k-mesh is 2×2 shifted for structures and 3×3 for energies, which are extrapolated from a Gaussian smearing of 0.2 eV. Each energy had a search for lower electronic states. rev-vdW-DF2's also tested for a magnet, and the other methods have spin only where it found one. Free molecules and solids were relaxed in rev-vdW-DF2 too, in cells and meshes of their own, and each method has one cutoff for them and the slab. Atoms count as bonded within 1.22 times the sum of their covalent radii plus 0.1 Å, and hollows of different stacking aren't told apart. Wavenumbers are with the slab held still, so by the reduced mass the stretch of a bond to one of its atoms is too low, by up to about half where that atom is much the lighter.", "search": "The learned potential PET-MAD relaxed 40 starts, which were made by docking it at random sites. It then tried 16 changes to the lowest. Another learned potential relaxed 48 more starts. DFT relaxed 5 of the proposed structures.", "known_errors": ["Against 9 binding energies of H, O and small molecules on Ru, Rh and Ir, derived from measurements, the mean absolute error was 0.33 eV (29% of the mean size) in rev-vdW-DF2, 0.49 (43%) in r²SCAN+rVV10, 0.33 (29%) in optB88-vdW and 0.29 (25%) in RPBE. In rev-vdW-DF2, all of them were too strong. RPBE's error is mostly that of NH₃ and two alkanes, which it binds too weakly or not at all. In rev-vdW-DF2, 7 differences between them of over 0.2 eV (0.61 on average) were 25% off, and 100% had the right sign. So rev-vdW-DF2 missed our pass mark (0.2 eV and 25%, with differences under 50% off and 85% right in sign). Trends between faces are barely tested. No measured case had a halogen, a precursor or a large ligand, or was on Mo or a compound.", "No measured case had B, Si, P, a bare cluster or a C–C scission, and the error in an energy of formation grows with each atom.", "A random 75 early fragments were searched again, about three times as hard and from another seed. In rev-vdW-DF2 that found a state over 0.1 eV lower (3% of a mean formation energy) in 6 of them, by at most 0.8 eV. The larger ones among them had had about 50 to 65 starts on PET-MAD, where later ones have 112."], "formation_energy_eV": {"reaction": "BH3(g) + H2O(g) → BO* + 2.5 H2(g)", "rev-vdW-DF2": -1.72, "r²SCAN+rVV10": -1.69, "optB88-vdW": -1.7, "RPBE": -1.26, "range": "0.46 eV, 29% of their mean size (0.03 eV without RPBE)", "signs": "agree"}, "in_rev-vdW-DF2": {"bonded": "B to 2 Ru", "bonds_to_the_slab_Å": {"B1–Ru(s)": [2.04, 2.44]}, "own_bonds_Å": {"B1–O2": 1.25}, "bader_charge_e": -0.3, "bader_charges_e": {"B1": 1.1, "O2": -1.4}, "work_function_eV": {"clean": 5.14, "with_it": 5.61}, "d_band_centre_of_the_bonded_atoms_when_clean_eV": -1.33, "largest_move_of_a_slab_atom_Å": 0.12, "wavenumbers_cm-1": "78 100 280 283 425 1654", "poses_and_their_eV_above_it_on_the_structures_mesh": [["B to 2 Ru", 0.0], ["B to 1 Ru", 0.05]], "structure_Å": "B1 0.00 0.00 1.63; O2 -0.58 -0.83 2.37; Ru(s) -1.00 -1.41 -0.09; Ru(s) 0.66 0.93 -0.06"}, "run_times": ["a search for a fragment's poses with the learned potential PET-MAD (66 atoms): 90 s on 16 vCPUs (AMD EPYC).", "relaxations with a learned potential, and not DFT (66 atoms): 8 s on one shared H100.", "rev-vdW-DF2 relaxation of a slab, 6 runs (64 to 66 atoms): 22 to 232 s each on 16 vCPUs (AMD EPYC, Intel Xeon).", "rev-vdW-DF2 single point on a slab, with a search for lower electronic states, 4 runs (64 to 66 atoms): 13 to 488 s each on 16 vCPUs (AMD EPYC, Intel Xeon).", "r²SCAN+rVV10 single point on a slab, with a search for lower electronic states, 2 runs (64 to 66 atoms): 57 to 169 s each on 16 vCPUs (AMD EPYC).", "optB88-vdW single point on a slab, with a search for lower electronic states, 2 runs (64 to 66 atoms): 25 to 35 s each on 16 vCPUs (AMD EPYC).", "RPBE single point on a slab, with a search for lower electronic states, 2 runs (64 to 66 atoms): 15 to 23 s each on 16 vCPUs (AMD EPYC).", "rev-vdW-DF2 force constants of an adsorbate by finite differences in the DFT code (66 atoms): 145 s on 16 vCPUs (AMD EPYC)."]}